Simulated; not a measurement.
{"material": "amorphous Si₀.₅Sn₀.₅O₁.₇₁N₀.₁₉ on GaN", "family": "amorphous insulators on GaN and silicon carbide", "design": {"channel": "GaN", "host": "Sn", "guest": "Si", "share": 0.5, "nitrogen": 0.1}, "what": "one periodic stack of amorphous Si₀.₅Sn₀.₅O₁.₇₁N₀.₁₉ and GaN(0001), with two interfaces", "formula": "Ga120Sn20H18N128O77Si20", "method": "Quenched from the melt with the learned potential PET-MAD, and partly relaxed in r²SCAN with the channel's inner planes held. The barriers use this stack's line-up, HSE06 edges for the channel, and dielectric-dependent PBE0 edges for the vibrating glass. The channel is two mirrored halves, whose backs are capped with hydrogen and face each other across a gap.", "check_against_measurements": {"summary": "Barriers for holes were compared with 18 photoemission values from three groups, mostly of simple oxides on GaN. A change of insulator within one group's values was 0.63 eV off, against 1.03 eV for predicting no change, but among the metal oxides alone it was hardly better than predicting no change. Barriers for electrons failed the same check (1.6 eV off, no better than no change), and oxynitrides, the interface's own dipole and the other properties are unchecked.", "properties": {"barrier for holes": {"bar": "missed, with an error in a change of 0.63 eV, where 0.5 was allowed and predicting no change gives 1.03", "least_change_taken_as_resolved": "0.65 eV"}}, "failed": {"barrier for electrons": "an error in a change of 1.63 eV, against a bar of 0.50 and 1.60 for predicting no change"}}, "known_limit": "Against 12 measured cases on GaN and SiC, ten of this method's conduction edges were within about 0.8 eV, as often high as low. MgO's was about 3 eV too low, and that of an oxide of Al and Ti 1.5 eV too high. So a change in the barrier for electrons between insulators was no better than predicting none.", "caveats": ["By our own rule, a cell is partly crystallised if its cations' strongest Bragg peak is over half a perfect crystal's. Glassy ones have 0.15 to 0.4 of it, and some lie between.", "The hybrid's gaps of these glasses can miss those of real films by about 2 eV either way. Silica's is 9.9 eV against a measured 8.9 (Afanas'ev and Stesmans, 2000), and MgO's barriers on GaN are 2.3 eV for holes and 0.1 for electrons, against a measured 1.2 and 2.8 (Supardan and colleagues, 2019)."], "against_photoemission": "This very pair wasn't compared. In the check's SiO₂ on GaN, the barrier for holes is within 0.1 eV of the median of 2 series of measurements (whose values span 1.2 eV). Nitrogen moves the valence edge, and this design may miss by another amount.", "quench_ps": 13.8, "partly_crystallised": false, "strongest_bragg_peak_of_the_cations": 0.247, "barriers_ev": {"electrons": 0.612, "holes": 0.986}, "r2scan_gap_at_one_k_point_ev": 1.166, "largest_force_left_ev_angstrom": 0.097, "structure_from_learned_potential": {"lattice_angstrom": [[9.567, 5.524, 0.0], [-9.567, 5.524, 0.0], [0.0, 0.0, 47.536]], "sites_fractional": [["Ga", 0.001, 0.4903, 0.5916], ["Ga", 0.1655, 0.8286, 0.589], ["Ga", 0.0016, 0.9954, 0.5893], ["Ga", 0.1718, 0.329, 0.5909], ["Ga", 0.3345, 0.6642, 0.59], ["Ga", 0.3359, 0.1603, 0.5886], ["Ga", 0.5011, 0.4912, 0.5889], ["Ga", 0.6679, 0.8268, 0.5884], ["Ga", 0.4983, 0.9926, 0.5925], ["Ga", 0.6703, 0.3295, 0.5894], ["Ga", 0.8382, 0.6614, 0.5908], ["Ga", 0.8394, 0.1612, 0.5903], ["N", 0.1655, 0.6585, 0.5771], ["N", 0.3358, 0.9935, 0.5762], ["N", 0.17, 0.1646, 0.5768], ["N", 0.3354, 0.4978, 0.5777], ["N", 0.5009, 0.8292, 0.5767], ["N", 0.5031, 0.3281, 0.5748], ["N", 0.6686, 0.6591, 0.577], ["N", 0.8334, 0.9945, 0.576], ["N", 0.6685, 0.1581, 0.5786], ["N", 0.838, 0.4942, 0.5768], ["N", 0.0008, 0.8287, 0.576], ["N", 0.0049, 0.3265, 0.5765], ["Ga", 0.1658, 0.6649, 0.536], ["Ga", 0.3341, 0.9991, 0.5355], ["Ga", 0.1671, 0.1668, 0.5357], ["Ga", 0.3333, 0.4997, 0.5359], ["Ga", 0.5, 0.8334, 0.5357], ["Ga", 0.5004, 0.3326, 0.5349], ["Ga", 0.6674, 0.6654, 0.5357], ["Ga", 0.8335, 0.9999, 0.5353], ["Ga", 0.6666, 0.1649, 0.5365], ["Ga", 0.8342, 0.4993, 0.536], ["Ga", 0.9999, 0.8326, 0.5355], ["Ga", 0.0008, 0.3328, 0.5358], ["N", 0.0, 0.5, 0.5221], ["N", 0.1667, 0.8333, 0.5221], ["N", 0.0, 0.0, 0.5221], ["N", 0.1667, 0.3333, 0.5221], ["N", 0.3333, 0.6667, 0.5221], ["N", 0.3333, 0.1667, 0.5221], ["N", 0.5, 0.5, 0.5221], ["N", 0.6667, 0.8333, 0.5221], ["N", 0.5, 0.0, 0.5221], ["N", 0.6667, 0.3333, 0.5221], ["N", 0.8333, 0.6667, 0.5221], ["N", 0.8333, 0.1667, 0.5221], ["Ga", 0.0, 0.5, 0.481], ["Ga", 0.1667, 0.8333, 0.481], ["Ga", 0.0, 0.0, 0.481], ["Ga", 0.1667, 0.3333, 0.481], ["Ga", 0.3333, 0.6667, 0.481], ["Ga", 0.3333, 0.1667, 0.481], ["Ga", 0.5, 0.5, 0.481], ["Ga", 0.6667, 0.8333, 0.481], ["Ga", 0.5, 0.0, 0.481], ["Ga", 0.6667, 0.3333, 0.481], ["Ga", 0.8333, 0.6667, 0.481], ["Ga", 0.8333, 0.1667, 0.481], ["N", 0.1667, 0.6667, 0.4675], ["N", 0.3333, 1.0, 0.4675], ["N", 0.1667, 0.1667, 0.4675], ["N", 0.3333, 0.5, 0.4675], ["N", 0.5, 0.8333, 0.4675], ["N", 0.5, 0.3333, 0.4675], ["N", 0.6667, 0.6667, 0.4675], ["N", 0.8333, 1.0, 0.4675], ["N", 0.6667, 0.1667, 0.4675], ["N", 0.8333, 0.5, 0.4675], ["N", 0.0, 0.8333, 0.4675], ["N", 1.0, 0.3333, 0.4675], ["Ga", 0.1667, 0.6667, 0.4263], ["Ga", 0.3333, 1.0, 0.4263], ["Ga", 0.1667, 0.1667, 0.4263], ["Ga", 0.3333, 0.5, 0.4263], ["Ga", 0.5, 0.8333, 0.4263], ["Ga", 0.5, 0.3333, 0.4263], ["Ga", 0.6667, 0.6667, 0.4263], ["Ga", 0.8333, 1.0, 0.4263], ["Ga", 0.6667, 0.1667, 0.4263], ["Ga", 0.8333, 0.5, 0.4263], ["Ga", 0.0, 0.8333, 0.4263], ["Ga", 1.0, 0.3333, 0.4263], ["N", 0.0, 0.5, 0.4129], ["N", 0.1667, 0.8333, 0.4129], ["N", 0.0, 0.0, 0.4129], ["N", 0.1667, 0.3333, 0.4129], ["N", 0.3333, 0.6667, 0.4129], ["N", 0.3333, 0.1667, 0.4129], ["N", 0.5, 0.5, 0.4129], ["N", 0.6667, 0.8333, 0.4129], ["N", 0.5, 0.0, 0.4129], ["N", 0.6667, 0.3333, 0.4129], ["N", 0.8333, 0.6667, 0.4129], ["N", 0.8333, 0.1667, 0.4129], ["Ga", 0.0, 0.5, 0.3717], ["Ga", 0.1667, 0.8333, 0.3717], ["Ga", 0.0, 0.0, 0.3717], ["Ga", 0.1667, 0.3333, 0.3717], ["Ga", 0.3333, 0.6667, 0.3717], ["Ga", 0.3333, 0.1667, 0.3717], ["Ga", 0.5, 0.5, 0.3717], ["Ga", 0.6667, 0.8333, 0.3717], ["Ga", 0.5, 0.0, 0.3717], ["Ga", 0.6667, 0.3333, 0.3717], ["Ga", 0.8333, 0.6667, 0.3717], ["Ga", 0.8333, 0.1667, 0.3717], ["N", 0.1667, 0.6667, 0.3582], ["N", 0.3333, 1.0, 0.3582], ["N", 0.1667, 0.1667, 0.3582], ["N", 0.3333, 0.5, 0.3582], ["N", 0.5, 0.8333, 0.3582], ["N", 0.5, 0.3333, 0.3582], ["N", 0.6667, 0.6667, 0.3582], ["N", 0.8333, 1.0, 0.3582], ["N", 0.6667, 0.1667, 0.3582], ["N", 0.8333, 0.5, 0.3582], ["N", 0.0, 0.8333, 0.3582], ["N", 1.0, 0.3333, 0.3582], ["H", 0.3333, 1.0, 0.3368], ["H", 0.1667, 0.1667, 0.3368], ["H", 0.3333, 0.5, 0.3368], ["H", 0.5, 0.8333, 0.3368], ["H", 0.6667, 0.6667, 0.3368], ["H", 0.6667, 0.1667, 0.3368], ["H", 0.8333, 0.5, 0.3368], ["H", 0.0, 0.8333, 0.3368], ["H", 1.0, 0.3333, 0.3368], ["Ga", 0.9994, 0.5021, 0.0017], ["Ga", 0.1671, 0.8335, 0.0007], ["Ga", 0.0033, 0.0064, 0.9992], ["Ga", 0.1654, 0.339, 0.0001], ["Ga", 0.334, 0.6621, 0.0017], ["Ga", 0.3321, 0.1733, 0.0005], ["Ga", 0.5017, 0.5019, 0.0027], ["Ga", 0.6588, 0.8349, 0.9945], ["Ga", 0.5008, 0.0017, 0.0014], ["Ga", 0.669, 0.3372, 0.0001], ["Ga", 0.8317, 0.6694, 0.999], ["Ga", 0.8346, 0.1724, 0.9971], ["N", 0.1684, 0.6688, 0.0141], ["N", 0.3317, 0.0048, 0.0126], ["N", 0.1669, 0.172, 0.0142], ["N", 0.3332, 0.4956, 0.0154], ["N", 0.4986, 0.8331, 0.0141], ["N", 0.5007, 0.3341, 0.0139], ["N", 0.6669, 0.6738, 0.0127], ["N", 0.8294, 0.0004, 0.0101], ["N", 0.6693, 0.1706, 0.0133], ["N", 0.8341, 0.5052, 0.0138], ["N", 0.0009, 0.8366, 0.0131], ["N", 0.9981, 0.3344, 0.0138], ["Ga", 0.1672, 0.667, 0.0549], ["Ga", 0.3331, 0.0007, 0.0543], ["Ga", 0.1665, 0.1674, 0.0547], ["Ga", 0.3328, 0.4988, 0.0555], ["Ga", 0.501, 0.8331, 0.0544], ["Ga", 0.5002, 0.3331, 0.0549], ["Ga", 0.6676, 0.6693, 0.0539], ["Ga", 0.8316, 0.9994, 0.0527], ["Ga", 0.6681, 0.1677, 0.0542], ["Ga", 0.8334, 0.5011, 0.0546], ["Ga", 0.9999, 0.8338, 0.0541], ["Ga", 0.9995, 0.3326, 0.0545], ["N", 0.0, 0.5, 0.0681], ["N", 0.1667, 0.8333, 0.0681], ["N", 0.0, 0.0, 0.0681], ["N", 0.1667, 0.3333, 0.0681], ["N", 0.3333, 0.6667, 0.0681], ["N", 0.3333, 0.1667, 0.0681], ["N", 0.5, 0.5, 0.0681], ["N", 0.6667, 0.8333, 0.0681], ["N", 0.5, 0.0, 0.0681], ["N", 0.6667, 0.3333, 0.0681], ["N", 0.8333, 0.6667, 0.0681], ["N", 0.8333, 0.1667, 0.0681], ["Ga", 0.0, 0.5, 0.1093], ["Ga", 0.1667, 0.8333, 0.1093], ["Ga", 0.0, 0.0, 0.1093], ["Ga", 0.1667, 0.3333, 0.1093], ["Ga", 0.3333, 0.6667, 0.1093], ["Ga", 0.3333, 0.1667, 0.1093], ["Ga", 0.5, 0.5, 0.1093], ["Ga", 0.6667, 0.8333, 0.1093], ["Ga", 0.5, 0.0, 0.1093], ["Ga", 0.6667, 0.3333, 0.1093], ["Ga", 0.8333, 0.6667, 0.1093], ["Ga", 0.8333, 0.1667, 0.1093], ["N", 0.1667, 0.6667, 0.1227], ["N", 0.3333, 1.0, 0.1227], ["N", 0.1667, 0.1667, 0.1227], ["N", 0.3333, 0.5, 0.1227], ["N", 0.5, 0.8333, 0.1227], ["N", 0.5, 0.3333, 0.1227], ["N", 0.6667, 0.6667, 0.1227], ["N", 0.8333, 1.0, 0.1227], ["N", 0.6667, 0.1667, 0.1227], ["N", 0.8333, 0.5, 0.1227], ["N", 0.0, 0.8333, 0.1227], ["N", 1.0, 0.3333, 0.1227], ["Ga", 0.1667, 0.6667, 0.1639], ["Ga", 0.3333, 1.0, 0.1639], ["Ga", 0.1667, 0.1667, 0.1639], ["Ga", 0.3333, 0.5, 0.1639], ["Ga", 0.5, 0.8333, 0.1639], ["Ga", 0.5, 0.3333, 0.1639], ["Ga", 0.6667, 0.6667, 0.1639], ["Ga", 0.8333, 1.0, 0.1639], ["Ga", 0.6667, 0.1667, 0.1639], ["Ga", 0.8333, 0.5, 0.1639], ["Ga", 0.0, 0.8333, 0.1639], ["Ga", 1.0, 0.3333, 0.1639], ["N", 0.0, 0.5, 0.1774], ["N", 0.1667, 0.8333, 0.1774], ["N", 0.0, 0.0, 0.1774], ["N", 0.1667, 0.3333, 0.1774], ["N", 0.3333, 0.6667, 0.1774], ["N", 0.3333, 0.1667, 0.1774], ["N", 0.5, 0.5, 0.1774], ["N", 0.6667, 0.8333, 0.1774], ["N", 0.5, 0.0, 0.1774], ["N", 0.6667, 0.3333, 0.1774], ["N", 0.8333, 0.6667, 0.1774], ["N", 0.8333, 0.1667, 0.1774], ["Ga", 0.0, 0.5, 0.2185], ["Ga", 0.1667, 0.8333, 0.2185], ["Ga", 0.0, 0.0, 0.2185], ["Ga", 0.1667, 0.3333, 0.2185], ["Ga", 0.3333, 0.6667, 0.2185], ["Ga", 0.3333, 0.1667, 0.2185], ["Ga", 0.5, 0.5, 0.2185], ["Ga", 0.6667, 0.8333, 0.2185], ["Ga", 0.5, 0.0, 0.2185], ["Ga", 0.6667, 0.3333, 0.2185], ["Ga", 0.8333, 0.6667, 0.2185], ["Ga", 0.8333, 0.1667, 0.2185], ["N", 0.1667, 0.6667, 0.232], ["N", 0.3333, 1.0, 0.232], ["N", 0.1667, 0.1667, 0.232], ["N", 0.3333, 0.5, 0.232], ["N", 0.5, 0.8333, 0.232], ["N", 0.5, 0.3333, 0.232], ["N", 0.6667, 0.6667, 0.232], ["N", 0.8333, 1.0, 0.232], ["N", 0.6667, 0.1667, 0.232], ["N", 0.8333, 0.5, 0.232], ["N", 0.0, 0.8333, 0.232], ["N", 1.0, 0.3333, 0.232], ["H", 0.3333, 1.0, 0.2535], ["H", 0.1667, 0.1667, 0.2535], ["H", 0.3333, 0.5, 0.2535], ["H", 0.5, 0.8333, 0.2535], ["H", 0.6667, 0.6667, 0.2535], ["H", 0.6667, 0.1667, 0.2535], ["H", 0.8333, 0.5, 0.2535], ["H", 0.0, 0.8333, 0.2535], ["H", 1.0, 0.3333, 0.2535], ["O", 0.3976, 0.7013, 0.8268], ["Sn", 0.0512, 0.2316, 0.715], ["O", 0.4434, 0.5945, 0.6769], ["N", 0.3171, 0.6048, 0.964], ["O", 0.3766, 0.8138, 0.9234], ["Sn", 0.8997, 0.5815, 0.8232], ["O", 0.6166, 0.4704, 0.902], ["Si", 0.5245, 0.9091, 0.9402], ["N", 0.476, 0.3186, 0.6729], ["O", 0.1887, 0.2126, 0.9148], ["Si", 0.8765, 0.6568, 0.661], ["O", 0.2679, 0.6469, 0.8747], ["O", 0.675, 0.3686, 0.9626], ["N", 0.6928, 0.9278, 0.6779], ["Si", 0.9287, 0.6827, 0.7592], ["Si", 0.2458, 0.5985, 0.7588], ["Sn", 0.7288, 0.9201, 0.7197], ["N", 0.056, 0.0273, 0.9606], ["O", 0.7747, 0.6704, 0.7627], ["Si", 0.4827, 0.0726, 0.8438], ["O", 0.3744, 0.7365, 0.7747], ["N", 0.346, 0.1001, 0.8357], ["O", 0.8785, 0.871, 0.7228], ["Sn", 0.2036, 0.6673, 0.9423], ["O", 0.1755, 0.2211, 0.8596], ["O", 0.6737, 0.8271, 0.6272], ["Si", 0.7652, 0.751, 0.7902], ["Sn", 0.4434, 0.5502, 0.7206], ["Si", 0.1724, 0.1891, 0.9486], ["O", 0.0025, 0.9935, 0.6269], ["Sn", 0.5226, 0.7837, 0.6569], ["O", 0.3339, 0.2306, 0.9605], ["O", 0.3128, 0.4985, 0.752], ["O", 0.0139, 0.4495, 0.8319], ["Si", 0.9965, 0.9155, 0.6988], ["O", 0.1711, 0.3389, 0.6333], ["O", 0.2132, 0.3912, 0.8167], ["O", 0.0016, 0.2978, 0.6767], ["O", 0.6959, 0.3287, 0.7035], ["O", 0.8531, 0.6486, 0.628], ["O", 0.8656, 0.9195, 0.7841], ["O", 0.5624, 0.4673, 0.7208], ["O", 0.8856, 0.1658, 0.6294], ["O", 0.4651, 0.9455, 0.6318], ["O", 0.8324, 0.1875, 0.9582], ["O", 0.7181, 0.4094, 0.834], ["Sn", 0.0016, 0.8418, 0.944], ["Sn", 0.0742, 0.5049, 0.8718], ["Si", 0.0887, 0.1958, 0.8878], ["O", 0.435, 0.386, 0.8022], ["O", 0.2276, 0.665, 0.7298], ["O", 0.1288, 0.5145, 0.7821], ["Sn", 0.7179, 0.4115, 0.8749], ["O", 0.2573, 0.3625, 0.7019], ["Si", 0.9414, 0.8889, 0.8826], ["O", 0.7862, 0.7602, 0.8874], ["O", 0.1032, 0.7309, 0.8262], ["O", 0.5827, 0.1723, 0.8713], ["O", 0.3088, 0.7966, 0.6754], ["O", 0.7315, 0.5524, 0.6767], ["O", 0.5124, 0.5192, 0.9626], ["O", 0.6192, 0.0254, 0.9155], ["Si", 0.4048, 0.7649, 0.8579], ["Sn", 0.1607, 0.9239, 0.8301], ["O", 0.5032, 0.5181, 0.8535], ["O", 0.0632, 0.5336, 0.9137], ["Sn", 0.1286, 0.7214, 0.7037], ["O", 0.1335, 0.3027, 0.9612], ["O", 0.0007, 0.4422, 0.6286], ["O", 0.9527, 0.0397, 0.8903], ["O", 0.1502, 0.8026, 0.9604], ["Si", 0.0679, 0.3877, 0.8053], ["O", 0.9261, 0.5742, 0.7824], ["Sn", 0.2752, 0.2377, 0.8234], ["O", 0.799, 0.6951, 0.8184], ["Sn", 0.9433, 0.347, 0.9345], ["O", 0.4729, 0.4389, 0.6271], ["N", 0.5953, 0.8093, 0.9545], ["O", 0.9093, 0.8172, 0.671], ["Sn", 0.8574, 0.976, 0.6514], ["N", 0.5565, 0.7551, 0.7347], ["O", 0.0192, 0.0674, 0.6867], ["Si", 0.6196, 0.4164, 0.6945], ["O", 0.1344, 0.0583, 0.8005], ["O", 0.0438, 0.8522, 0.7661], ["O", 0.3411, 0.6877, 0.6303], ["O", 0.1333, 0.905, 0.7045], ["O", 0.0044, 0.6362, 0.6712], ["Sn", 0.4346, 0.5516, 0.8175], ["O", 0.4503, 0.5808, 0.9165], ["Si", 0.0279, 0.9934, 0.7718], ["Sn", 0.7418, 0.1473, 0.792], ["O", 0.0745, 0.1123, 0.7478], ["O", 0.5889, 0.0924, 0.8192], ["O", 0.0315, 0.3105, 0.8924], ["O", 0.0213, 0.3849, 0.7304], ["O", 0.7677, 0.3041, 0.9065], ["O", 0.3611, 0.1679, 0.6264], ["O", 0.1803, 0.8197, 0.627], ["O", 0.0414, 0.8604, 0.9041], ["Si", 0.0097, 0.3177, 0.6439], ["O", 0.597, 0.7173, 0.7911], ["O", 0.0157, 0.5051, 0.9632], ["O", 0.5475, 0.7967, 0.8733], ["O", 0.5016, 0.9991, 0.9639], ["N", 0.9443, 0.2279, 0.796], ["O", 0.9217, 0.5582, 0.8695], ["Sn", 0.5286, 0.362, 0.9395], ["O", 0.7031, 0.2527, 0.7634], ["O", 0.8333, 0.1265, 0.7236], ["O", 0.0026, 0.9052, 0.8515], ["O", 0.6429, 0.9635, 0.7703], ["O", 0.4001, 0.9106, 0.855], ["O", 0.4935, 0.1879, 0.9198], ["Si", 0.6077, 0.1576, 0.9061], ["Sn", 0.5841, 0.646, 0.8852], ["Si", 0.3072, 0.8189, 0.6418], ["O", 0.6458, 0.3224, 0.6274], ["Si", 0.4704, 0.6356, 0.9486], ["O", 0.9554, 0.6344, 0.729], ["Sn", 0.8196, 0.3098, 0.7304], ["Si", 0.537, 0.7984, 0.7683], ["O", 0.8338, 0.6936, 0.9607], ["Sn", 0.3349, 0.3886, 0.6627], ["Si", 0.5007, 0.3026, 0.6384]]}, "structure_after_r2scan": {"lattice_angstrom": [[9.567, 5.524, 0.0], [-9.567, 5.524, 0.0], [0.0, 0.0, 47.536]], "sites_fractional": [["Ga", 1.0, 0.4925, 0.5913], ["Ga", 0.1639, 0.8295, 0.5889], ["Ga", 0.0006, 0.9967, 0.5897], ["Ga", 0.1702, 0.33, 0.5911], ["Ga", 0.3324, 0.6649, 0.5901], ["Ga", 0.3349, 0.1613, 0.589], ["Ga", 0.4993, 0.4925, 0.5889], ["Ga", 0.6672, 0.8282, 0.5883], ["Ga", 0.4964, 0.9927, 0.5927], ["Ga", 0.6681, 0.3309, 0.5901], ["Ga", 0.836, 0.6625, 0.591], ["Ga", 0.8382, 0.163, 0.5903], ["N", 0.1647, 0.6601, 0.577], ["N", 0.3348, 0.9947, 0.5764], ["N", 0.1693, 0.1657, 0.577], ["N", 0.3335, 0.4987, 0.5777], ["N", 0.4995, 0.8299, 0.5769], ["N", 0.5017, 0.3293, 0.575], ["N", 0.667, 0.6602, 0.577], ["N", 0.8329, 0.9964, 0.5761], ["N", 0.6667, 0.1595, 0.5791], ["N", 0.8361, 0.4954, 0.5771], ["N", 0.9992, 0.8299, 0.5762], ["N", 0.0038, 0.328, 0.5766], ["Ga", 0.1659, 0.6652, 0.5359], ["Ga", 0.3341, 0.9995, 0.5356], ["Ga", 0.1671, 0.167, 0.5358], ["Ga", 0.3329, 0.4998, 0.5359], ["Ga", 0.4997, 0.8335, 0.5358], ["Ga", 0.5004, 0.3328, 0.535], ["Ga", 0.6672, 0.6655, 0.5357], ["Ga", 0.8336, 0.0001, 0.5354], ["Ga", 0.6662, 0.1652, 0.5366], ["Ga", 0.834, 0.4996, 0.5361], ["Ga", 0.9997, 0.8328, 0.5356], ["Ga", 0.0008, 0.3329, 0.5358], ["N", 0.0, 0.5, 0.5221], ["N", 0.1667, 0.8333, 0.5221], ["N", 0.0, 0.0, 0.5221], ["N", 0.1667, 0.3333, 0.5221], ["N", 0.3333, 0.6667, 0.5221], ["N", 0.3333, 0.1667, 0.5221], ["N", 0.5, 0.5, 0.5221], ["N", 0.6667, 0.8333, 0.5221], ["N", 0.5, 0.0, 0.5221], ["N", 0.6667, 0.3333, 0.5221], ["N", 0.8333, 0.6667, 0.5221], ["N", 0.8333, 0.1667, 0.5221], ["Ga", 0.0, 0.5, 0.481], ["Ga", 0.1667, 0.8333, 0.481], ["Ga", 0.0, 0.0, 0.481], ["Ga", 0.1667, 0.3333, 0.481], ["Ga", 0.3333, 0.6667, 0.481], ["Ga", 0.3333, 0.1667, 0.481], ["Ga", 0.5, 0.5, 0.481], ["Ga", 0.6667, 0.8333, 0.481], ["Ga", 0.5, 0.0, 0.481], ["Ga", 0.6667, 0.3333, 0.481], ["Ga", 0.8333, 0.6667, 0.481], ["Ga", 0.8333, 0.1667, 0.481], ["N", 0.1667, 0.6667, 0.4675], ["N", 0.3333, 1.0, 0.4675], ["N", 0.1667, 0.1667, 0.4675], ["N", 0.3333, 0.5, 0.4675], ["N", 0.5, 0.8333, 0.4675], ["N", 0.5, 0.3333, 0.4675], ["N", 0.6667, 0.6667, 0.4675], ["N", 0.8333, 1.0, 0.4675], ["N", 0.6667, 0.1667, 0.4675], ["N", 0.8333, 0.5, 0.4675], ["N", 0.0, 0.8333, 0.4675], ["N", 1.0, 0.3333, 0.4675], ["Ga", 0.1667, 0.6667, 0.4263], ["Ga", 0.3333, 1.0, 0.4263], ["Ga", 0.1667, 0.1667, 0.4263], ["Ga", 0.3333, 0.5, 0.4263], ["Ga", 0.5, 0.8333, 0.4263], ["Ga", 0.5, 0.3333, 0.4263], ["Ga", 0.6667, 0.6667, 0.4263], ["Ga", 0.8333, 1.0, 0.4263], ["Ga", 0.6667, 0.1667, 0.4263], ["Ga", 0.8333, 0.5, 0.4263], ["Ga", 0.0, 0.8333, 0.4263], ["Ga", 1.0, 0.3333, 0.4263], ["N", 0.0, 0.5, 0.4129], ["N", 0.1667, 0.8333, 0.4129], ["N", 0.0, 0.0, 0.4129], ["N", 0.1667, 0.3333, 0.4129], ["N", 0.3333, 0.6667, 0.4129], ["N", 0.3333, 0.1667, 0.4129], ["N", 0.5, 0.5, 0.4129], ["N", 0.6667, 0.8333, 0.4129], ["N", 0.5, 0.0, 0.4129], ["N", 0.6667, 0.3333, 0.4129], ["N", 0.8333, 0.6667, 0.4129], ["N", 0.8333, 0.1667, 0.4129], ["Ga", 0.0, 0.5, 0.3717], ["Ga", 0.1667, 0.8333, 0.3717], ["Ga", 0.0, 0.0, 0.3717], ["Ga", 0.1667, 0.3333, 0.3717], ["Ga", 0.3333, 0.6667, 0.3717], ["Ga", 0.3333, 0.1667, 0.3717], ["Ga", 0.5, 0.5, 0.3717], ["Ga", 0.6667, 0.8333, 0.3717], ["Ga", 0.5, 0.0, 0.3717], ["Ga", 0.6667, 0.3333, 0.3717], ["Ga", 0.8333, 0.6667, 0.3717], ["Ga", 0.8333, 0.1667, 0.3717], ["N", 0.1667, 0.6667, 0.3582], ["N", 0.3333, 1.0, 0.3582], ["N", 0.1667, 0.1667, 0.3582], ["N", 0.3333, 0.5, 0.3582], ["N", 0.5, 0.8333, 0.3582], ["N", 0.5, 0.3333, 0.3582], ["N", 0.6667, 0.6667, 0.3582], ["N", 0.8333, 1.0, 0.3582], ["N", 0.6667, 0.1667, 0.3582], ["N", 0.8333, 0.5, 0.3582], ["N", 0.0, 0.8333, 0.3582], ["N", 1.0, 0.3333, 0.3582], ["H", 0.3333, 1.0, 0.3368], ["H", 0.1667, 0.1667, 0.3368], ["H", 0.3333, 0.5, 0.3368], ["H", 0.5, 0.8333, 0.3368], ["H", 0.6667, 0.6667, 0.3368], ["H", 0.6667, 0.1667, 0.3368], ["H", 0.8333, 0.5, 0.3368], ["H", 0.0, 0.8333, 0.3368], ["H", 1.0, 0.3333, 0.3368], ["Ga", 0.9992, 0.5029, 0.0019], ["Ga", 0.1666, 0.8348, 0.0009], ["Ga", 0.0035, 0.0079, 0.9993], ["Ga", 0.1652, 0.3396, 0.0004], ["Ga", 0.333, 0.6637, 0.0017], ["Ga", 0.332, 0.1746, 0.0005], ["Ga", 0.5014, 0.5036, 0.0024], ["Ga", 0.658, 0.8366, 0.9946], ["Ga", 0.5011, 0.0037, 0.0014], ["Ga", 0.669, 0.3389, 0.9999], ["Ga", 0.8318, 0.6712, 0.9989], ["Ga", 0.8348, 0.1746, 0.9971], ["N", 0.168, 0.6701, 0.0141], ["N", 0.3317, 0.006, 0.0125], ["N", 0.1671, 0.1729, 0.0144], ["N", 0.3334, 0.4975, 0.0153], ["N", 0.4984, 0.8348, 0.014], ["N", 0.5007, 0.336, 0.0137], ["N", 0.6669, 0.6753, 0.0125], ["N", 0.8295, 0.0021, 0.01], ["N", 0.6695, 0.1727, 0.0132], ["N", 0.834, 0.5066, 0.0137], ["N", 0.0009, 0.838, 0.0131], ["N", 0.9984, 0.3356, 0.0139], ["Ga", 0.1671, 0.6672, 0.055], ["Ga", 0.3331, 0.0009, 0.0544], ["Ga", 0.1666, 0.1675, 0.0548], ["Ga", 0.3329, 0.4989, 0.0555], ["Ga", 0.5008, 0.8333, 0.0545], ["Ga", 0.5002, 0.3335, 0.0548], ["Ga", 0.6675, 0.6695, 0.0539], ["Ga", 0.8316, 0.9997, 0.0528], ["Ga", 0.6682, 0.168, 0.0542], ["Ga", 0.8332, 0.5012, 0.0545], ["Ga", 0.9998, 0.8339, 0.0542], ["Ga", 0.9994, 0.3327, 0.0546], ["N", 0.0, 0.5, 0.0681], ["N", 0.1667, 0.8333, 0.0681], ["N", 0.0, 0.0, 0.0681], ["N", 0.1667, 0.3333, 0.0681], ["N", 0.3333, 0.6667, 0.0681], ["N", 0.3333, 0.1667, 0.0681], ["N", 0.5, 0.5, 0.0681], ["N", 0.6667, 0.8333, 0.0681], ["N", 0.5, 0.0, 0.0681], ["N", 0.6667, 0.3333, 0.0681], ["N", 0.8333, 0.6667, 0.0681], ["N", 0.8333, 0.1667, 0.0681], ["Ga", 0.0, 0.5, 0.1093], ["Ga", 0.1667, 0.8333, 0.1093], ["Ga", 0.0, 0.0, 0.1093], ["Ga", 0.1667, 0.3333, 0.1093], ["Ga", 0.3333, 0.6667, 0.1093], ["Ga", 0.3333, 0.1667, 0.1093], ["Ga", 0.5, 0.5, 0.1093], ["Ga", 0.6667, 0.8333, 0.1093], ["Ga", 0.5, 0.0, 0.1093], ["Ga", 0.6667, 0.3333, 0.1093], ["Ga", 0.8333, 0.6667, 0.1093], ["Ga", 0.8333, 0.1667, 0.1093], ["N", 0.1667, 0.6667, 0.1227], ["N", 0.3333, 1.0, 0.1227], ["N", 0.1667, 0.1667, 0.1227], ["N", 0.3333, 0.5, 0.1227], ["N", 0.5, 0.8333, 0.1227], ["N", 0.5, 0.3333, 0.1227], ["N", 0.6667, 0.6667, 0.1227], ["N", 0.8333, 1.0, 0.1227], ["N", 0.6667, 0.1667, 0.1227], ["N", 0.8333, 0.5, 0.1227], ["N", 0.0, 0.8333, 0.1227], ["N", 1.0, 0.3333, 0.1227], ["Ga", 0.1667, 0.6667, 0.1639], ["Ga", 0.3333, 1.0, 0.1639], ["Ga", 0.1667, 0.1667, 0.1639], ["Ga", 0.3333, 0.5, 0.1639], ["Ga", 0.5, 0.8333, 0.1639], ["Ga", 0.5, 0.3333, 0.1639], ["Ga", 0.6667, 0.6667, 0.1639], ["Ga", 0.8333, 1.0, 0.1639], ["Ga", 0.6667, 0.1667, 0.1639], ["Ga", 0.8333, 0.5, 0.1639], ["Ga", 0.0, 0.8333, 0.1639], ["Ga", 1.0, 0.3333, 0.1639], ["N", 0.0, 0.5, 0.1774], ["N", 0.1667, 0.8333, 0.1774], ["N", 0.0, 0.0, 0.1774], ["N", 0.1667, 0.3333, 0.1774], ["N", 0.3333, 0.6667, 0.1774], ["N", 0.3333, 0.1667, 0.1774], ["N", 0.5, 0.5, 0.1774], ["N", 0.6667, 0.8333, 0.1774], ["N", 0.5, 0.0, 0.1774], ["N", 0.6667, 0.3333, 0.1774], ["N", 0.8333, 0.6667, 0.1774], ["N", 0.8333, 0.1667, 0.1774], ["Ga", 0.0, 0.5, 0.2185], ["Ga", 0.1667, 0.8333, 0.2185], ["Ga", 0.0, 0.0, 0.2185], ["Ga", 0.1667, 0.3333, 0.2185], ["Ga", 0.3333, 0.6667, 0.2185], ["Ga", 0.3333, 0.1667, 0.2185], ["Ga", 0.5, 0.5, 0.2185], ["Ga", 0.6667, 0.8333, 0.2185], ["Ga", 0.5, 0.0, 0.2185], ["Ga", 0.6667, 0.3333, 0.2185], ["Ga", 0.8333, 0.6667, 0.2185], ["Ga", 0.8333, 0.1667, 0.2185], ["N", 0.1667, 0.6667, 0.232], ["N", 0.3333, 1.0, 0.232], ["N", 0.1667, 0.1667, 0.232], ["N", 0.3333, 0.5, 0.232], ["N", 0.5, 0.8333, 0.232], ["N", 0.5, 0.3333, 0.232], ["N", 0.6667, 0.6667, 0.232], ["N", 0.8333, 1.0, 0.232], ["N", 0.6667, 0.1667, 0.232], ["N", 0.8333, 0.5, 0.232], ["N", 0.0, 0.8333, 0.232], ["N", 1.0, 0.3333, 0.232], ["H", 0.3333, 1.0, 0.2535], ["H", 0.1667, 0.1667, 0.2535], ["H", 0.3333, 0.5, 0.2535], ["H", 0.5, 0.8333, 0.2535], ["H", 0.6667, 0.6667, 0.2535], ["H", 0.6667, 0.1667, 0.2535], ["H", 0.8333, 0.5, 0.2535], ["H", 0.0, 0.8333, 0.2535], ["H", 1.0, 0.3333, 0.2535], ["O", 0.3889, 0.7061, 0.8269], ["Sn", 0.0467, 0.2423, 0.7149], ["O", 0.4422, 0.6057, 0.6768], ["N", 0.3161, 0.6078, 0.9638], ["O", 0.3742, 0.8193, 0.9237], ["Sn", 0.8923, 0.5912, 0.8234], ["O", 0.6119, 0.4748, 0.902], ["Si", 0.5235, 0.9143, 0.9401], ["N", 0.4705, 0.3273, 0.6732], ["O", 0.1876, 0.2181, 0.9149], ["Si", 0.8675, 0.6638, 0.6614], ["O", 0.2614, 0.6564, 0.875], ["O", 0.674, 0.3725, 0.9624], ["N", 0.6902, 0.937, 0.6778], ["Si", 0.9222, 0.6926, 0.7595], ["Si", 0.2407, 0.6102, 0.7591], ["Sn", 0.7227, 0.9325, 0.7197], ["N", 0.0572, 0.0298, 0.9607], ["O", 0.7685, 0.6802, 0.763], ["Si", 0.4761, 0.0795, 0.8434], ["O", 0.3698, 0.7494, 0.7747], ["N", 0.339, 0.1083, 0.836], ["O", 0.8716, 0.8822, 0.7231], ["Sn", 0.2022, 0.6697, 0.9421], ["O", 0.1723, 0.2319, 0.8599], ["O", 0.6733, 0.8333, 0.6272], ["Si", 0.7588, 0.7614, 0.7904], ["Sn", 0.4385, 0.5615, 0.7206], ["Si", 0.1725, 0.1924, 0.9486], ["O", 0.0027, 0.0032, 0.6273], ["Sn", 0.5229, 0.7944, 0.6561], ["O", 0.3336, 0.2326, 0.9605], ["O", 0.309, 0.511, 0.7523], ["O", 0.0101, 0.4598, 0.8322], ["Si", 0.9896, 0.9245, 0.6991], ["O", 0.1682, 0.3441, 0.6334], ["O", 0.2076, 0.4, 0.8166], ["O", 0.9997, 0.3076, 0.6767], ["O", 0.6909, 0.3396, 0.704], ["O", 0.8435, 0.6564, 0.6284], ["O", 0.8598, 0.9295, 0.7843], ["O", 0.5541, 0.4751, 0.7214], ["O", 0.8828, 0.1724, 0.6298], ["O", 0.4608, 0.9439, 0.6324], ["O", 0.8321, 0.1927, 0.9581], ["O", 0.7111, 0.4185, 0.8341], ["Sn", 0.0031, 0.8456, 0.9437], ["Sn", 0.0683, 0.5128, 0.872], ["Si", 0.0861, 0.2036, 0.8883], ["O", 0.4296, 0.3932, 0.8022], ["O", 0.2209, 0.6774, 0.7304], ["O", 0.1243, 0.5258, 0.7825], ["Sn", 0.7124, 0.4168, 0.8749], ["O", 0.2532, 0.3734, 0.7019], ["Si", 0.9365, 0.8974, 0.8828], ["O", 0.7808, 0.7688, 0.8877], ["O", 0.0952, 0.74, 0.8273], ["O", 0.577, 0.1778, 0.8709], ["O", 0.2976, 0.798, 0.6757], ["O", 0.7227, 0.5626, 0.6774], ["O", 0.5109, 0.5225, 0.9622], ["O", 0.6158, 0.0294, 0.9149], ["Si", 0.398, 0.7719, 0.8578], ["Sn", 0.1542, 0.9334, 0.83], ["O", 0.4977, 0.5264, 0.8531], ["O", 0.0568, 0.5426, 0.9137], ["Sn", 0.1205, 0.7291, 0.7037], ["O", 0.1347, 0.3048, 0.9619], ["O", 0.0, 0.4499, 0.6286], ["O", 0.9496, 0.0481, 0.891], ["O", 0.1491, 0.804, 0.9605], ["Si", 0.0617, 0.3969, 0.8053], ["O", 0.9207, 0.5851, 0.7827], ["Sn", 0.2686, 0.2461, 0.8233], ["O", 0.7907, 0.7042, 0.8187], ["Sn", 0.9369, 0.3521, 0.9341], ["O", 0.4664, 0.4416, 0.627], ["N", 0.5927, 0.8131, 0.9546], ["O", 0.9028, 0.825, 0.6715], ["Sn", 0.8557, 0.9846, 0.6515], ["N", 0.5527, 0.7653, 0.7347], ["O", 0.0138, 0.0763, 0.6868], ["Si", 0.6125, 0.425, 0.6951], ["O", 0.1283, 0.0683, 0.8004], ["O", 0.0367, 0.8619, 0.7662], ["O", 0.3361, 0.6879, 0.6306], ["O", 0.1252, 0.9122, 0.7053], ["O", 0.9942, 0.6414, 0.6717], ["Sn", 0.4285, 0.5591, 0.817], ["O", 0.447, 0.5866, 0.9161], ["Si", 0.0217, 0.0038, 0.7718], ["Sn", 0.7375, 0.1588, 0.7918], ["O", 0.069, 0.1234, 0.7478], ["O", 0.583, 0.1004, 0.8188], ["O", 0.0294, 0.3187, 0.8935], ["O", 0.0193, 0.3975, 0.7303], ["O", 0.7627, 0.3081, 0.9062], ["O", 0.3598, 0.17, 0.6268], ["O", 0.1754, 0.8208, 0.6269], ["O", 0.0366, 0.866, 0.9036], ["Si", 0.0079, 0.3251, 0.6439], ["O", 0.5913, 0.7289, 0.7911], ["O", 0.0158, 0.5062, 0.9633], ["O", 0.5411, 0.8037, 0.8731], ["O", 0.5036, 0.0053, 0.9639], ["N", 0.9379, 0.2372, 0.7965], ["O", 0.9147, 0.5653, 0.8699], ["Sn", 0.5265, 0.3652, 0.9394], ["O", 0.6998, 0.2664, 0.7635], ["O", 0.8278, 0.1392, 0.7234], ["O", 0.9969, 0.9151, 0.8516], ["O", 0.6384, 0.9749, 0.7698], ["O", 0.3947, 0.918, 0.8546], ["O", 0.4895, 0.1905, 0.9197], ["Si", 0.6029, 0.1607, 0.9055], ["Sn", 0.579, 0.6541, 0.8847], ["Si", 0.2998, 0.8172, 0.6421], ["O", 0.6426, 0.3295, 0.6281], ["Si", 0.4692, 0.6394, 0.9483], ["O", 0.9479, 0.6413, 0.7295], ["Sn", 0.8177, 0.3251, 0.7307], ["Si", 0.5321, 0.8097, 0.7681], ["O", 0.8361, 0.6971, 0.9606], ["Sn", 0.3325, 0.3994, 0.6629], ["Si", 0.4959, 0.3073, 0.6389]]}, "definitions": "The barrier for holes is the channel's valence edge less the insulator's, and that for electrons is the insulator's conduction edge less the channel's. By our own rule, the glass's valence edge passes over one filled level for every 20 anions, which in oxides usually puts it 0.2 to 0.7 eV under the highest, and with nitrogen can put it further. Its conduction edge passes over up to as many empty levels that are spread over fewer than ten atoms.", "run_times": ["r²SCAN and HSE06 on the channel's crystal (4 atoms): 11 s on 16 vCPUs (Intel Xeon).", "melt, quench and vibrations of the glass with PET-MAD, 6 runs (116 atoms): 1,373 to 2,577 s each on 4 vCPUs (AMD EPYC, Intel Xeon).", "r²SCAN relaxation of the glass in the DFT code, 6 runs (116 atoms): 417 to 807 s each on 16 vCPUs (AMD EPYC, Intel Xeon).", "levels of the glass in the DFT code, once with HSE06 and twice with dielectric-dependent PBE0, 6 runs (116 atoms): 296 to 894 s each on 16 vCPUs (AMD EPYC, Intel Xeon).", "melt and quench of the insulator on the channel with PET-MAD, 10 runs (293 atoms): 794 to 1,781 s each on 16 vCPUs (AMD EPYC, Intel Xeon).", "r²SCAN relaxation of the stack in the DFT code, 10 runs (383 atoms): 383 to 1,593 s each on 16 vCPUs (AMD EPYC, Intel Xeon)."]}